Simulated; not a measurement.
{"fragment": "SiH3SiH2", "formula": "Si2H5", "covered_by": "Co*, 6 in the cell, or 5.4 a nm²", "face": "CoSi₂(111)", "about": "Part of a network of reactions for the thermal atomic layer deposition of CoSi2 on itself. The slab was cut from the crystal at rev-vdW-DF2's lattice (a = 5.349 Å), and is 10.7 Å thick, with its lowest 50% of atoms held and Si outermost. In rev-vdW-DF2 it had the lowest surface energy of 18 endings of 9 low-index faces that aren't polar, each in its smallest cell, at chemical potentials midway between those of the film's equilibria with its two neighbouring solids. In rev-vdW-DF2's tests of this slab with Cl, CO and an adatom, a finer k-mesh than the energies' moved an energy of adsorption by up to 0.02 eV (1.6%), a wider cell (where the site was the same) by 0.01 eV (1.2%), and more held layers by 0.09 eV (7.5%), where the percentages are of those energies' mean size.", "method": "Plane-wave PAW DFT in our DFT code. rev-vdW-DF2 made the structures and vibrations, from starts that learned potentials proposed, and r²SCAN+rVV10, optB88-vdW and RPBE are single points on those structures. optB88-vdW is close kin to rev-vdW-DF2, so their agreement shows little. RPBE has no dispersion, so it binds large fragments too weakly, to the slab and to each other. A star marks what is adsorbed. Energies are electronic, with no zero-point energy unless they say so. PET-MAD ran with D3 dispersion. The slab is Co36Si72, with its lowest 54 atoms held, in a cell of 1.12 nm² by 27.5 Å, with a dipole correction. Its k-mesh is 2×2 shifted for structures and 3×3 shifted for energies, which are extrapolated from a Gaussian smearing of 0.2 eV. Each energy had a search for lower electronic states. rev-vdW-DF2's also tested for a magnet, and the other methods have spin only where it found one. But r²SCAN+rVV10, which favours magnets, was tried with spin on this layer in any case. In a bond or a structure the slab's atoms are marked (s) and the layer's (l), and z is from the slab's highest atom under the layer alone. Atoms count as bonded within 1.22 times the sum of their covalent radii plus 0.1 Å, and hollows of different stacking aren't told apart. Wavenumbers are with the slab held still, so by the reduced mass the stretch of a bond to one of its atoms is too low, by up to about half where that atom is much the lighter. The layer is held still too, so the stretch of a heavy atom's bond to one of its light atoms can be several times too low. The layer serves as the surface. Its atoms stay near their places in the lowest arrangement found in which all touch the slab, and none of the slab's moves by over about 1.8 Å. Each energy is taken against that layer alone. Whatever the equation names is added to the whole layer. Whether such a layer would form, or last at a process's temperature, isn't tested here.", "the_layer_alone_in_rev-vdW-DF2": {"copies_by_their_bonds": {"Co to 3 Co and 4 Si": 6}}, "known_errors": ["Against 9 binding energies of H, O and small molecules on Ru, Rh and Ir, derived from measurements, the mean absolute error was 0.33 eV (29% of the mean size) in rev-vdW-DF2, 0.49 (43%) in r²SCAN+rVV10, 0.33 (29%) in optB88-vdW and 0.29 (25%) in RPBE. In rev-vdW-DF2, all of them were too strong. RPBE's error is mostly that of NH₃ and two alkanes, which it binds too weakly or not at all. In rev-vdW-DF2, 7 differences between them of over 0.2 eV (0.61 on average) were 25% off, and 100% had the right sign. So rev-vdW-DF2 missed our pass mark (0.2 eV and 25%, with differences under 50% off and 85% right in sign). Trends between faces are barely tested. No measured case had a halogen, a precursor or a large ligand, or was on Mo or a compound.", "That check is of clean faces. Among spectators only two values were checked, water's binding among O on Ru and CO's barrier to burning among O on Rh (with 0.44 of a layer, against the measured 0.5), and the mean absolute error was 0.18 eV (20% of the mean size) in rev-vdW-DF2, 0.33 (37%) in r²SCAN+rVV10, 0.18 (21%) in optB88-vdW and 0.27 (30%) in RPBE. These are too few for a pass.", "A lower arrangement may exist. A fragment that is no step's reactant has seldom had such a start.", "Of 161 random states and tops on covered faces, a search twice as long from another seed found one lower by over 0.1 eV for 29 (18%), by 1.12 eV at most, and only a higher one for 25. It found one for 1 of the 2 that had none.", "In 14 random cases with no spin in the narrower cells, VASP's r²SCAN+rVV10 gave the saddles' heights over their two ends within 0.008 eV of this program's on average (1.0% of their mean size), and 0.04 eV at worst."], "search": "The learned potential PET-MAD relaxed 40 starts, and then 16 changes to the lowest. Another learned potential relaxed the lowest again, with more starts. DFT relaxed 2 of the proposed structures.", "reaction": "2 SiH4(g) → SiH3SiH2* + 1.5 H2(g)", "its_energy_eV": {"covered": {"rev-vdW-DF2": -2.97, "r²SCAN+rVV10": -3.12, "optB88-vdW": -2.64, "RPBE": -2.06, "range": "1.06 eV, 39% of their mean size (0.48 eV without RPBE)", "signs": "agree"}, "clean": {"rev-vdW-DF2": -1.31, "r²SCAN+rVV10": -1.72, "optB88-vdW": -1.04, "RPBE": -0.53}}, "rise_from_the_clean_face_eV": {"rev-vdW-DF2": -1.66, "r²SCAN+rVV10": -1.4, "optB88-vdW": -1.6, "RPBE": -1.52, "range": "0.26 eV, 17% of their mean size (0.26 eV without RPBE)", "signs": "agree"}, "in_rev-vdW-DF2": {"bonded": "Si to 4 Co and 3 Si; H to 1 Co (×3); Si to 1 Co", "bonded_on_the_clean_face": "Si to 1 Co and 1 Si (×2); H to 1 Co and 1 Si", "bonds_to_the_slab_Å": {"Si1–Co(l)": [2.29, 2.29, 2.43], "Si1–Co(s)": [2.44], "Si1–Si(s)": [2.74, 2.83, 2.83], "H2–Co(l)": [1.61], "H3–Co(l)": [1.61], "Si4–Co(l)": [2.37], "H7–Co(l)": [1.62]}, "own_bonds_Å": {"Si1–H2": 1.69, "Si1–H3": 1.69, "Si1–Si4": 2.3, "Si4–H5": 1.49, "Si4–H6": 1.49, "Si4–H7": 1.64}, "bader_charge_e": 0.12, "bader_charges_e": {"Si1": 1.05, "H2": -0.47, "H3": -0.47, "Si4": 1.81, "H5": -0.64, "H6": -0.64, "H7": -0.53}, "work_function_eV": {"the_layer_alone": 4.79, "with_it": 4.66}, "wavenumbers_cm-1": "77 151 217 222 242 313 426 440 466 473 560 661 898 1011 1047 1294 1503 1527 1530 2152 2168", "structure_Å": "Si1 0.00 0.00 1.37; H2 1.43 0.73 1.90; H3 0.09 -1.61 1.90; Si4 -1.57 0.90 2.79; H5 -1.13 2.07 3.61; H6 -2.36 -0.06 3.60; H7 -2.71 1.57 1.82; Co(s) -0.13 0.08 -1.06; Si(s) -2.07 -1.06 -0.24; Si(s) -0.12 2.32 -0.24; Si(s) 1.85 -1.07 -0.35; Co(l) -0.10 -2.06 0.37; Co(l) -1.95 1.13 0.46; Co(l) 1.73 1.12 0.37"}, "doubts": ["Some of these results are doubtful; see the notes after them."], "notes_on_the_results": {"doubts": ["SiH3SiH2* has a moment in r²SCAN+rVV10 that differs from rev-vdW-DF2's by over 2 μB, so that energy may include the slab's own magnetism.", "SiH3SiH2* on the clean face is 0.34 eV higher in rev-vdW-DF2 in the lowest pose found with no bond past the usual limit.", "The layer alone has a moment in r²SCAN+rVV10 that differs from rev-vdW-DF2's by over 2 μB, so that energy may include the slab's own magnetism."]}, "run_times": ["a search for a fragment's layers with the learned potential PET-MAD (134 atoms): 1,951 s on 16 vCPUs (AMD EPYC).", "anneals by molecular dynamics, and relaxations with a learned potential, and not DFT (114 atoms): 98 s on one shared H100.", "relaxations with a learned potential, and not DFT, 2 runs (114 to 121 atoms): 1 to 32 s each on one shared H100.", "rev-vdW-DF2 relaxation of a slab in our DFT code, 6 runs (114 to 121 atoms): 121 to 277 s each on 16 vCPUs (AMD EPYC, Intel Xeon).", "rev-vdW-DF2 single point on a slab in our DFT code, with a search for lower electronic states, 3 runs (114 to 121 atoms): 68 to 420 s each on 16 vCPUs (AMD EPYC, Intel Xeon).", "a search for a fragment's poses with the learned potential PET-MAD (121 atoms): 309 s on 16 vCPUs (AMD EPYC).", "r²SCAN+rVV10 single point on a slab in our DFT code, with a search for lower electronic states, 2 runs (114 to 121 atoms): 173 to 324 s each on 16 vCPUs (AMD EPYC, Intel Xeon).", "optB88-vdW single point on a slab in our DFT code, with a search for lower electronic states, 2 runs (114 to 121 atoms): 60 to 67 s each on 16 vCPUs (AMD EPYC).", "RPBE single point on a slab in our DFT code, with a search for lower electronic states, 2 runs (114 to 121 atoms): 46 to 55 s each on 16 vCPUs (AMD EPYC).", "r²SCAN+rVV10 single point on a slab in our DFT code, with a search for lower electronic states, 2 runs (114 to 121 atoms): 331 to 503 s each on 32 vCPUs (AMD EPYC, Intel Xeon).", "rev-vdW-DF2 force constants of an adsorbate by finite differences in our DFT code, 2 runs (121 atoms): 373 to 526 s each on 16 vCPUs (AMD EPYC, Intel Xeon)."]}